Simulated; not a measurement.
{"formula": "Sr2ScZrO6", "space_group": "C2/m", "property": "magnetocrystalline anisotropy and orbital moments", "method": {"name": "r²SCAN with spin–orbit coupling, by second variation with a local stand-in for r²SCAN's exchange–correlation kernel in the spins' response", "program": "dft", "known_error": "On 20 ferromagnetic metals in our tests, given their measured structures and orders, it had the measured easy direction for 15 and the anisotropy constant within a factor of two for 10, but another order can reverse its sign."}, "notes": ["These values belong to the calculated collinear order, which may well not be the real one, and another order would have others.", "The finest k-mesh has 2,688 points, with 85 empty bands and a smearing of 0.1 eV.", "An element's sites are numbered as they come in the structure.", "The remaining notes are on the crystal's structure and ground state.", "r²SCAN can give a metal moments that are too large, or that the real one lacks, and can choose the wrong order."], "caution": "The crystal's structure or ground state is in some doubt; see the notes after the results.", "structure": {"cell": {"a": 10.032, "b": 5.801, "c": 5.831, "beta": 125.38}, "sites": [["Sr", "4i", 0.2504, 0, 0.7594], ["Sc", "2a", 0, 0, 0], ["Zr", "2d", 0, 0.5, 0.5], ["O", "4i", 0.2504, 0, 0.327], ["O", "8j", 0.0416, 0.2502, 0.7912]], "relaxed_in": "r²SCAN", "starting_structure": "a calculated one from the Alexandria database"}, "values": {"anisotropy_constant_MJ_per_m3": null}, "ground_state": {"method": "r²SCAN", "program": "dft", "energy_above_hull_meV_per_atom": 87, "magnetic_order": "ferromagnetic"}, "notes_on_the_results": {"notes": ["None of the figures below is given as a value, since it is an oxide or a halide that comes out as a metal, which is often false and then spoils the anisotropy.", "Spin–orbit coupling is added to the collinear state by second variation. In r²SCAN the spin moments within atomic spheres are O1 0.18, O2 0.17 μB. The net spin moment gives μ₀M = 0.08 T.", "The easiest direction comes out as b. Spins along [0.01 0 1] cost 0.0005 meV per magnetic atom more, and along [1 0 0.97], the hardest, 0.0018. The barrier between the first two is K = 0.0033 MJ/m³, to within about 0.0028 from the k-points and their smearing.", "Orbital moments within atomic spheres, in second variation, with the spins along b and then along [0.01 0 1], and positive where parallel to the atom's spin: O1 0.002 and 0.003; O2 0.003 and 0.003 μB.", "The remaining notes are on the crystal's structure and ground state.", "The crystal's carriers and moments are those of holes in its anions' p bands. A functional without exact exchange spreads such holes too far, and so can a hybrid on the same symmetric structure. A real crystal would probably trap them, on single anions or in bonds between two, and not be a magnetic metal."]}, "run_times": {"this_property": ["r²SCAN single point with force-theorem magnetic anisotropy, 2 runs (10 atoms, 336 k-points, spin-polarised): 73 s and 93 s (2,688-point k-mesh for the non-self-consistent bands) on 16 vCPUs.", "pymatgen, Ewald sums of magnetic dipoles: 1 s on 4 vCPUs (AMD EPYC).", "Together these used 44 vCPU-minutes."]}}